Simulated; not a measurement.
{"formula": "NaRuF5", "space_group": "C2/c", "property": "electric field gradients and quadrupole couplings", "method": {"name": "r²SCAN", "program": "dft", "known_error": "In our tests on 74 crystals, none a known magnet or with a U, 83 quadrupole couplings lay typically 10% from the measured ones, but small ones can be far off, and in four salts with nearly degenerate d orbitals Fe's Mössbauer splittings were mostly 1.6 to 3 times too large."}, "notes": ["The gradients are for atoms at rest. Vzz is the tensor's principal value of largest size. A coupling is the size of eQVzz/h, for the isotope's tabulated quadrupole moment Q (Stone, IAEA, INDC(NDS)-0833, 2021). A site's number counts its element's sites in the structure's order.", "The gradients are those of the magnetic state, whose order, uneven filling of the orbitals or slight distortion can give a site a gradient or an asymmetry that the structure's symmetry forbids. Where it makes a site's atoms differ, the largest is given. An NQR line leaves out the hyperfine field of that order, which would split it.", "The remaining notes are on the crystal's structure and ground state.", "r²SCAN can choose the wrong magnetic order, or give one to a crystal that really has none."], "caution": "The crystal's structure or ground state is in some doubt; see the notes after the results.", "values": {"sites": {"Na": {"Vzz_1e21_V_per_m2": -0.116, "asymmetry": 0.54, "Vzz_axis": "at 47° to its shortest bond (to F)", "isotope": "23Na", "quadrupole_coupling_size_MHz": 0.292, "highest_NQR_line_MHz": 0.153}, "Ru": {"Vzz_1e21_V_per_m2": -15.8, "asymmetry": 0.54, "isotope": "101Ru", "quadrupole_coupling_size_MHz": 175, "highest_NQR_line_MHz": 50.0}, "F1": {"Vzz_1e21_V_per_m2": 16.4, "asymmetry": 0.23}, "F2": {"Vzz_1e21_V_per_m2": 14.8, "asymmetry": 0.21}, "F3": {"Vzz_1e21_V_per_m2": 12.4, "asymmetry": 0.22}}}, "structure": {"cell": {"a": 9.07, "b": 6.608, "c": 7.535, "beta": 114.58}, "sites": [["Na", "4e", 0, 0.469, 0.25], ["Ru", "4a", 0, 0, 0], ["F", "4e", 0, 0.0928, 0.25], ["F", "8f", 0.0182, 0.2886, 0.9693], ["F", "8f", 0.2245, 0.0252, 0.6189]], "relaxed_in": "r²SCAN", "starting_structure": "a calculated one from the Alexandria database"}, "ground_state": {"method": "r²SCAN", "program": "dft", "energy_above_hull_meV_per_atom": 5, "magnetic_order": "antiferromagnetic"}, "notes_on_the_results": {"notes": ["The remaining notes are on the crystal's structure and ground state.", "Without a U, the gap in r²SCAN of a compound with moments on an open d shell can be several times too narrow.", "The ground state leaves out spin–orbit coupling, which is strong on Ru, and can change or remove the moments, and with them the order and any gap."]}, "run_times": {"this_property": ["r²SCAN single point with electric field gradients (14 atoms, 192 k-points, spin-polarised): 21 s on 16 vCPUs (Intel Xeon)."]}}